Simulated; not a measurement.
{"formula": "V5MoRu2", "space_group": "I4/mmm", "property": "Bader charges", "method": {"name": "r²SCAN, with Bader's analysis of the density", "program": "our DFT code", "known_error": "In our tests on over 100 crystals, our DFT code's and VASP's mean charges of an element differed by 0.01 e in the median, and by about 0.3 e at most, in perchlorates, where our DFT code's match a calculation with all the electrons."}, "notes": ["Sites are numbered by element in the order of the structure's list, and are given only where an element's atoms differ by 0.05 e or more.", "A Bader charge is not an oxidation state: in a salt it's usually smaller, and in an alloy it also counts how the atoms share the space.", "Our own script averages the atoms' charges, and gives any maximum of the density on a bond between two like atoms of a non-metal or metalloid to those atoms.", "Electrons between the atoms, as in an electride, count as an atom's unless the density has a maximum there."], "values": {"mean_charges_e": {"V": 0.71, "Mo": -0.59, "Ru": -1.49}, "charges_of_unlike_sites_e": {"V1": 0.44, "V2": 0.78}, "mean_basin_volumes_Å3": {"V": 10.6, "Mo": 17.0, "Ru": 18.9}}, "structure": {"cell": {"a": 6.005, "c": 5.975}, "sites": [["V", "2a", 0, 0, 0], ["V", "8f", 0.25, 0.25, 0.25], ["Mo", "2b", 0, 0, 0.5], ["Ru", "4c", 0, 0.5, 0]], "relaxed_in": "r²SCAN", "starting_structure": "a calculated one from the Alexandria database"}, "ground_state": {"method": "r²SCAN", "program": "our DFT code", "energy_above_hull_meV_per_atom": 5, "magnetic_order": "none"}, "run_times": {"this_property": ["Our DFT code, r²SCAN single point with Bader charges (8 atoms, 768 k-points): 23 s on 4 vCPUs (AMD EPYC)."]}}